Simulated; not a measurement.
{"formula": "Ag3CrF8", "space_group": "C222", "property": "Bader charges", "method": {"name": "r²SCAN+U (U = 1 eV on Cr), with Bader's analysis of the density", "program": "our DFT code", "known_error": "In our tests on over 100 crystals, our DFT code's and VASP's mean charges of an element differed by 0.01 e in the median, and by about 0.3 e at most, in perchlorates, where our DFT code's match a calculation with all the electrons."}, "notes": ["Sites are numbered by element in the order of the structure's list, and are given only where an element's atoms differ by 0.05 e or more.", "A range is over the atoms of one site, which the magnetic order or its distortion makes unlike.", "A Bader charge is not an oxidation state: in a salt it's usually smaller, and in an alloy it also counts how the atoms share the space.", "Our own script averages the atoms' charges, and gives any maximum of the density on a bond between two like atoms of a non-metal or metalloid to those atoms.", "Electrons between the atoms, as in an electride, count as an atom's unless the density has a maximum there.", "The remaining notes are on the crystal's structure and ground state.", "r²SCAN+U can choose the wrong magnetic order, or give one to a crystal that really has none."], "caution": "The crystal's structure or ground state is in some doubt; see the notes after the results.", "structure": {"cell": {"a": 5.58, "b": 10.526, "c": 6.645}, "sites": [["Ag", "2a", 0, 0, 0], ["Ag", "4k", 0.25, 0.25, 0.7492], ["Cr", "2d", 0, 0, 0.5], ["F", "4g", 0, 0.1993, 0], ["F", "4h", 0, 0.1822, 0.5], ["F", "8l", 0.229, 0.0086, 0.7058]], "relaxed_in": "r²SCAN+U (U = 1 eV on Cr)", "starting_structure": "a calculated one from the Alexandria database"}, "values": {"mean_charges_e": {"Ag": 1.1, "Cr": 2.12, "F": -0.68}, "charges_of_unlike_sites_e": {"Ag1": 1.17, "Ag2": {"from": 0.98, "to": 1.15}, "F1": -0.63, "F2": -0.68, "F3": -0.7}, "mean_basin_volumes_Å3": {"Ag": 18.4, "Cr": 7.2, "F": 15.0}}, "ground_state": {"method": "r²SCAN+U", "program": "our DFT code", "energy_above_hull_meV_per_atom": 52, "magnetic_order": "antiferromagnetic"}, "notes_on_the_results": {"notes": ["The basins leave out 7% of the cell, where the density is under 0.001 electrons per bohr³.", "The remaining notes are on the crystal's structure and ground state.", "In its magnetic order, a distortion strains the crystal by up to 1.2% and shifts atoms by up to 0.09 Å, which is averaged out in the structure that is given.", "The crystal comes out as a metal with its U, which suits insulators: a U favours moments, and an order of charges or orbitals that would open a gap can be missed."]}, "run_times": {"this_property": ["Our DFT code, r²SCAN+U single point with Bader charges (24 atoms, 240 k-points, spin-polarised): 2.7 min on 16 vCPUs (AMD EPYC)."]}}